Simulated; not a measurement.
{"formula": "Ca8Ru3N8", "space_group": "C2/m", "property": "electric field gradients and quadrupole couplings", "method": {"name": "r²SCAN", "program": "dft", "known_error": "In our tests on 74 crystals, none a known magnet or with a U, 83 quadrupole couplings lay typically 10% from the measured ones, but small ones can be far off, and in four salts with nearly degenerate d orbitals Fe's Mössbauer splittings were mostly 1.6 to 3 times too large."}, "notes": ["The gradients are for atoms at rest. Vzz is the tensor's principal value of largest size. A coupling is the size of eQVzz/h, for the isotope's tabulated quadrupole moment Q (Stone, IAEA, INDC(NDS)-0833, 2021). A site's number counts its element's sites in the structure's order.", "The gradients are those of the magnetic state, whose order, uneven filling of the orbitals or slight distortion can give a site a gradient or an asymmetry that the structure's symmetry forbids. Where it makes a site's atoms differ, the largest is given. An NQR line leaves out the hyperfine field of that order, which would split it.", "The remaining notes are on the crystal's structure and ground state.", "r²SCAN can choose the wrong magnetic order, or give one to a crystal that really has none."], "caution": "The crystal's structure or ground state is in some doubt; see the notes after the results.", "values": {"sites": {"Ca1": {"Vzz_1e21_V_per_m2": -4.75, "asymmetry": 0.43, "isotope": "43Ca", "quadrupole_coupling_size_MHz": 4.69, "highest_NQR_line_MHz": 0.986}, "Ca2": {"Vzz_1e21_V_per_m2": 3.35, "asymmetry": 0.62, "isotope": "43Ca", "quadrupole_coupling_size_MHz": 3.3, "highest_NQR_line_MHz": 0.678}, "Ca3": {"Vzz_1e21_V_per_m2": 4.3, "asymmetry": 0.35, "isotope": "43Ca", "quadrupole_coupling_size_MHz": 4.24, "highest_NQR_line_MHz": 0.898}, "Ca4": {"Vzz_1e21_V_per_m2": 2.49, "asymmetry": 0.33, "isotope": "43Ca", "quadrupole_coupling_size_MHz": 2.46, "highest_NQR_line_MHz": 0.521}, "Ru1": {"Vzz_1e21_V_per_m2": -20.2, "asymmetry": 0.05, "isotope": "101Ru", "quadrupole_coupling_size_MHz": 225, "highest_NQR_line_MHz": 67.4}, "Ru2": {"Vzz_1e21_V_per_m2": 10.1, "asymmetry": 0.04, "isotope": "101Ru", "quadrupole_coupling_size_MHz": 112, "highest_NQR_line_MHz": 33.6}, "N1": {"Vzz_1e21_V_per_m2": -6.15, "asymmetry": 0.01, "Vzz_axis": "towards a neighbouring Ru", "isotope": "14N", "quadrupole_coupling_size_MHz": 3.04, "highest_NQR_line_MHz": 2.29}, "N2": {"Vzz_1e21_V_per_m2": -1.45, "asymmetry": 0.79, "Vzz_axis": "along b", "isotope": "14N", "quadrupole_coupling_size_MHz": 0.717, "highest_NQR_line_MHz": 0.68}, "N3": {"Vzz_1e21_V_per_m2": 1.64, "asymmetry": 0.19, "Vzz_axis": "at 72° to its shortest bond (to Ru)", "isotope": "14N", "quadrupole_coupling_size_MHz": 0.811, "highest_NQR_line_MHz": 0.647}, "N4": {"Vzz_1e21_V_per_m2": -3.29, "asymmetry": 0.41, "Vzz_axis": "along b", "isotope": "14N", "quadrupole_coupling_size_MHz": 1.62, "highest_NQR_line_MHz": 1.38}}}, "structure": {"cell": {"a": 17.967, "b": 4.964, "c": 7.23, "beta": 104.99}, "sites": [["Ca", "4i", 0.0998, 0, 0.4661], ["Ca", "4i", 0.1643, 0, 0.9732], ["Ca", "4i", 0.3017, 0, 0.6958], ["Ca", "4i", 0.4773, 0, 0.2556], ["Ru", "2a", 0, 0, 0], ["Ru", "4i", 0.3121, 0, 0.287], ["N", "4i", 0.0261, 0, 0.7742], ["N", "4i", 0.2144, 0, 0.3292], ["N", "4i", 0.3288, 0, 0.0494], ["N", "4i", 0.4016, 0, 0.5077]], "relaxed_in": "r²SCAN", "starting_structure": "a guess, made by putting other elements into a known structure and scaling its cell"}, "ground_state": {"method": "r²SCAN", "program": "dft", "energy_above_hull_meV_per_atom": 52, "magnetic_order": "antiferromagnetic"}, "notes_on_the_results": {"notes": ["By Löwdin's projections, N1's p orbital along the axis of Vzz holds 1.53 electrons, and the two across it 1.31 each on average; N3's p orbital along the axis of Vzz holds 1.37 electrons, and the two across it 1.39 each on average; N4's p orbital along the axis of Vzz holds 1.53 electrons, and the two across it 1.37 each on average. These counts move charge from anions to cations, so they compare only between sites with like neighbours, and to about 0.03 electron. In our tests such counts followed large changes of a gradient, but not always those of about 10%.", "The remaining notes are on the crystal's structure and ground state.", "Calculated moments can open a gap as narrow as this crystal's in one that is really a metal, as r²SCAN's do in TaSe₂, though a real gap may also be wider.", "The ground state leaves out spin–orbit coupling, which is strong on Ru, and can change or remove the moments, and with them the order and any gap."]}, "run_times": {"this_property": ["r²SCAN single point with electric field gradients, 2 runs (38 atoms, spin-polarised): 2.6 min (96 k-points) and 4.8 min (175 k-points) on 16 vCPUs (AMD EPYC).", "r²SCAN single point (38 atoms, 168 k-points, spin-polarised): 5.0 min on 16 vCPUs (AMD EPYC).", "Together these used 3.3 vCPU-hours."]}}